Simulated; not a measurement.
{"formula": "C10H22MgN4O16P4", "space_group": "P-1", "property": "effective masses", "method": {"name": "r²SCAN+rVV10 without spin–orbit coupling or phonons, as the bare bands' conductivity masses, averaged over each edge's carriers at 300 K", "program": "The DFT code and BoltzTraP2 26.3.1"}, "notes": ["A carrier's mass is the harmonic mean over directions.", "The distance to the next band is the least at one k-point, among the states within 0.1 eV of the edge.", "A density-of-states mass gives the effective density of states at 300 K, and can lie under the conductivity mass where a band isn't parabolic.", "Values are capped at 50 mₑ. A heavier mass is only rough, and the interpolation's noise can make it far too light.", "Coordinates of k are in the reciprocal axes of the conventional cell.", "The remaining notes are on the crystal's structure and ground state.", "In a crystal of molecules, the gap in r²SCAN+rVV10 was typically 35 to 45% narrower than by G₀W₀ in our tests."], "caution": "Some of these results are doubtful; see the notes after them.", "structure": {"cell": {"a": 7.219, "b": 8.465, "c": 9.522, "alpha": 105.22, "beta": 109.98, "gamma": 97.5}, "sites": [["N", "2i", 0.1514, 0.9174, 0.4109], ["N", "2i", 0.2481, 0.846, 0.6209], ["H", "2i", 0.0078, 0.6259, 0.5426], ["H", "2i", 0.0197, 0.6834, 0.9872], ["H", "2i", 0.1117, 0.2889, 0.7318], ["H", "2i", 0.149, 0.9871, 0.3352], ["H", "2i", 0.2499, 0.7643, 0.0329], ["H", "2i", 0.2666, 0.8187, 0.8326], ["H", "2i", 0.3254, 0.5433, 0.3882], ["H", "2i", 0.3509, 0.5346, 0.0329], ["H", "2i", 0.3908, 0.453, 0.6429], ["H", "2i", 0.4163, 0.072, 0.6144], ["H", "2i", 0.4759, 0.9622, 0.8432], ["Mg", "1a", 0, 0, 0], ["C", "2i", 0.014, 0.7718, 0.3802], ["C", "2i", 0.0738, 0.7273, 0.5131], ["C", "2i", 0.2918, 0.961, 0.557], ["C", "2i", 0.3704, 0.8393, 0.7752], ["C", "2i", 0.4852, 0.6987, 0.7705], ["P", "2i", 0.3403, 0.2833, 0.332], ["P", "2i", 0.3738, 0.2734, 0.0174], ["O", "2i", 0.1173, 0.7894, 0.0202], ["O", "2i", 0.181, 0.1196, 0.2378], ["O", "2i", 0.217, 0.1088, 0.9422], ["O", "2i", 0.23, 0.4314, 0.3197], ["O", "2i", 0.2623, 0.4214, 0.0149], ["O", "2i", 0.3389, 0.5404, 0.6975], ["O", "2i", 0.463, 0.3045, 0.5029], ["O", "2i", 0.4719, 0.7091, 0.0562]], "relaxed_in": "r²SCAN+rVV10", "starting_structure": "a measured one from the Crystallography Open Database"}, "values": {"electron_mass_mₑ": 18, "electron_masses_by_direction_mₑ": {"at 2° from [10−1]": 9.4, "at 15° from [101]": 22, "at 3° from the normal to the ac plane": "over 50"}, "electron_density_of_states_mass_mₑ": 13, "effective_density_of_conduction_states_at_300_K_per_cm3": 1.1e+21, "conduction_bottom_at": "zone-boundary point k = (0, 0.5, 0)", "distance_to_the_next_conduction_band_eV": 0.14, "hole_mass_mₑ": 7.1, "hole_masses_by_direction_mₑ": {"at 19° from [01−1]": 5.0, "at 14° from the normal to the bc plane": 6.0, "at 15° from [1−1−1]": 18}, "hole_density_of_states_mass_mₑ": 8.0, "effective_density_of_valence_states_at_300_K_per_cm3": 5.7e+20, "valence_top_at": "near k = (−0.18, 0.13, 0.21)", "distance_to_the_next_valence_band_eV": 0.0}, "ground_state": {"method": "r²SCAN+rVV10", "program": "dft", "energy_above_hull_meV_per_atom": 192, "magnetic_order": "none"}, "notes_on_the_results": {"notes": ["The conduction band comes within 0.02 eV of its bottom at Γ too.", "Electrons, whose edge lies at the zone-boundary point k = (0, 0.5, 0): 9.37 mₑ at 2° from [10−1], 21.6 at 15° from [101] and 99 at 3° from the normal to the ac plane, with a harmonic mean of 18.4. Their band comes within 0.02 eV of that edge at Γ, where the gap counts as direct. Their density-of-states mass, with all bands and valleys, is 12.5 mₑ. At the edge's own wavevector, the next band lies 0.37 eV higher. Among the states within 0.1 eV of the edge, that vertical distance falls to about 0.14 eV.", "The valence band comes within 0.02 eV of its top at Γ too.", "HSE06 puts the valence top at zone-boundary point k = (0.5, 0.5, −0.5), so the holes' masses may differ from these."], "on_the_method": {"known_error": "We have no test on crystals of molecules or on bands as narrow as its electrons' and holes', whose masses depend strongly on the functional, and whose real carriers often hop as small polarons."}}, "run_times": {"this_property": ["r²SCAN+rVV10 single point with band energies, 6 runs (57 atoms, 36 k-points): from 17 s (bands at 2 k-points) to 1.8 min (bands at 320 k-points) on 16 vCPUs, summing to 5.0 min.", "BoltzTraP2, band interpolation and Boltzmann transport (57 atoms, 5 bands, 529 irreducible k-points): 6 s on 4 vCPUs (AMD EPYC).", "Together these used 81 vCPU-minutes."]}}